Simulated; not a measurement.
{"formula": "Y5CTe4", "space_group": "I4", "property": "electric field gradients and quadrupole couplings", "method": {"name": "r²SCAN+rVV10", "program": "dft", "known_error": "In our tests on 74 crystals, 83 quadrupole couplings of various elements lay typically 10% from the measured ones, and within 25% four times in five, though small ones can be far off."}, "notes": ["The gradients are for atoms at rest. Vzz is the tensor's principal value of largest size. A site's number counts its element's sites in the structure's order.", "Spin–orbit coupling is left out, which can move the gradients at and beside Te. In our tests it moved some heavy elements' by next to nothing, and Bi's in Bi₂Se₃ by over half."], "caution": "Some of these results are doubtful; see the notes after them.", "values": {"sites": {"Y1": {"Vzz_1e21_V_per_m2": -1.93, "asymmetry": 0.0}, "Y2": {"Vzz_1e21_V_per_m2": -4.3, "asymmetry": 0.07}, "C": {"Vzz_1e21_V_per_m2": 1.97, "asymmetry": 0.0, "Vzz_axis": "along c (towards a neighbouring Y)"}, "Te": {"Vzz_1e21_V_per_m2": 4.71, "asymmetry": 0.35}}}, "structure": {"cell": {"a": 9.431, "c": 5.989}, "sites": [["Y", "2a", 0, 0, 0], ["Y", "8c", 0.0901, 0.2454, 0.4601], ["C", "2a", 0, 0, 0.4366], ["Te", "8c", 0.0868, 0.3094, 0.9612]], "relaxed_in": "r²SCAN+rVV10", "starting_structure": "a calculated one from the Alexandria database"}, "ground_state": {"method": "r²SCAN+rVV10", "program": "dft", "energy_above_hull_meV_per_atom": 40, "magnetic_order": "none"}, "notes_on_the_results": {"notes": ["By Löwdin's projections, C's p orbital along the axis of Vzz holds 1.07 electrons, and the two across it 1.19 each on average. These counts move charge from anions to cations, so they compare only between sites with like neighbours, and to about 0.03 electron. In our tests an imbalance of under 0.2 electron followed the gradient poorly.", "At Y1, Y2 and Te, a coarser mesh of k-points may change the gradient by up to a quarter, or by 0.04 × 10²¹ V/m² where it is small."]}, "run_times": {"this_property": ["r²SCAN+rVV10 single point with electric field gradients, 2 runs (10 atoms): 26 s (768 k-points) and 33 s (1,440 k-points) on 16 vCPUs (AMD EPYC).", "r²SCAN+rVV10 single point (10 atoms, 320 k-points): 21 s on 16 vCPUs (AMD EPYC).", "Together these used 21 vCPU-minutes."]}}